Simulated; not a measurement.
{"formula": "K2Mn2Si3O9", "space_group": "Pc", "property": "Bader charges", "method": {"name": "r²SCAN+U (U = 1.7 eV on Mn), with Bader's analysis of the density", "program": "our DFT code", "known_error": "In our tests on over 100 crystals, our DFT code's and VASP's mean charges of an element differed by 0.01 e in the median, and by about 0.3 e at most, in perchlorates, where our DFT code's match a calculation with all the electrons."}, "notes": ["Sites are numbered by element in the order of the structure's list, and are given only where an element's atoms differ by 0.05 e or more.", "A Bader charge is not an oxidation state: in a salt it's usually smaller, and in an alloy it also counts how the atoms share the space.", "Our own script averages the atoms' charges, and gives any maximum of the density on a bond between two like atoms of a non-metal or metalloid to those atoms.", "The remaining notes are on the crystal's structure and ground state.", "In our tests on oxides of divalent Mn or Ni, the gap in r²SCAN with a U was mostly too narrow, by up to 1.8 eV.", "r²SCAN+U can choose the wrong magnetic order, or give one to a crystal that really has none."], "values": {"mean_charges_e": {"K": 0.87, "Mn": 1.55, "Si": 3.32, "O": -1.64}, "charges_of_unlike_sites_e": {"O1": -1.61, "O2": -1.7, "O3": -1.62, "O4": -1.62, "O5": -1.62, "O6": -1.7, "O7": -1.6, "O8": -1.62, "O9": -1.7}, "mean_basin_volumes_Å3": {"K": 20.3, "Mn": 11.5, "Si": 2.8, "O": 16.9}}, "structure": {"cell": {"a": 6.402, "b": 6.967, "c": 11.745, "beta": 120.36}, "sites": [["K", "2a", 0, 0.1323, 0], ["K", "2a", 0.3911, 0.1486, 0.3713], ["Mn", "2a", 0.4298, 0.3394, 0.6745], ["Mn", "2a", 0.9018, 0.4166, 0.4057], ["Si", "2a", 0.4326, 0.3784, 0.9458], ["Si", "2a", 0.6735, 0.0743, 0.1755], ["Si", "2a", 0.9763, 0.2728, 0.7074], ["O", "2a", 0.0491, 0.3778, 0.6111], ["O", "2a", 0.231, 0.2178, 0.8456], ["O", "2a", 0.2941, 0.4664, 0.4856], ["O", "2a", 0.4308, 0.0418, 0.6397], ["O", "2a", 0.5566, 0.4717, 0.8692], ["O", "2a", 0.6249, 0.2489, 0.0705], ["O", "2a", 0.8069, 0.3839, 0.7497], ["O", "2a", 0.8182, 0.1496, 0.3248], ["O", "2a", 0.8519, 0.0636, 0.644]], "relaxed_in": "r²SCAN+U (U = 1.7 eV on Mn)", "starting_structure": "a calculated one from the Open Quantum Materials Database"}, "ground_state": {"method": "r²SCAN+U", "program": "our DFT code", "energy_above_hull_meV_per_atom": 0, "magnetic_order": "antiferromagnetic"}, "run_times": {"this_property": ["Our DFT code, r²SCAN+U single point with Bader charges (32 atoms, 90 k-points, spin-polarised): 3.7 min on 16 vCPUs (Intel Xeon)."]}}